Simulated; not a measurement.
{"formula": "KFePuS3", "space_group": "P2_1/m", "property": "magnetic ground state among collinear orders", "method": {"name": "r²SCAN+rVV10", "program": "dft", "known_error": "On compounds of Ce, Yb and the actinides in our tests, it told rightly whether a magnet has a net moment or is an antiferromagnet in 29 of 41, and gave moments to 30 of 43 that have no magnetic order."}, "notes": ["The moments are spins alone, and a site's is that within a sphere whose radius is about 0.4 of its atom's shortest bond.", "A label such as S1 counts that element's sites, in the structure's order.", "The values with spin–orbit coupling rest on a further run, with no atom moved and the spins started along c. All the others leave it out. A small change in an actinide's spin doesn't show that the coupling matters little.", "A partly filled 5f shell has several states in r²SCAN, and a calculation can end in one that is up to 0.1 eV per atom above the lowest, with another gap and another ranking of the magnetic orders.", "The moments on plutonium are the spins alone, without the orbital moment, which opposes the spin and is usually as large or larger. The real moments on plutonium, and their order, may be quite different, or they may vanish. With five 5f electrons plutonium's real moment is about 1 μB at most, and with six it is zero, so a larger spin here doesn't mean a larger real moment.", "The fillings of the 5f orbitals in these states weren't compared, so some of the difference between them may not be a coupling of the spins.", "r²SCAN puts the filled 5f levels of plutonium too high and the empty ones too low, so the real gap may be much wider than r²SCAN's."], "caution": "Some of these results are doubtful; see the notes after them.", "values": {"magnetic_order": "antiferromagnetic", "kind_of_order_is_decided_in_this_method": false, "net_moment_μB_per_formula_unit": 0.0, "site_moments_μB": {"Fe": [3.23, -3.23], "Pu": [4.59, -4.59], "S1": [0.12, -0.12], "S2": [0.09, -0.09], "S3": [0.17, -0.17]}, "with_spin_orbit": {"sizes_of_spin_moments_μB": {"Fe": 3.21, "Pu": 4.39, "S": 0.12}}, "without_it_on_the_same_k_points": {"sizes_of_spin_moments_μB": {"Fe": 3.23, "Pu": 4.59, "S": 0.13}}, "list_of_orders": [{"order": "Fe opposed to Pu (spins opposed in none of the Fe–Fe pairs at 2.67 Å, all of the Fe–Pu pairs at 3.47 Å, none of the Pu–Pu pairs at 4.03 Å and all of the Fe–Pu pairs at 7.00 Å)", "energy_meV_per_magnetic_atom": -82}, {"order": "the ground state's order (spins opposed in none of the Fe–Fe pairs at 2.67 Å, all of the Fe–Pu pairs at 3.47 Å, none of the Pu–Pu pairs at 4.03 Å and none of the Fe–Pu pairs at 7.00 Å)", "energy_meV_per_magnetic_atom": -82}, {"order": "spins opposed in none of the Fe–Fe pairs at 2.67 Å, all of the Fe–Pu pairs at 3.47 Å, all of the Pu–Pu pairs at 4.03 Å and none of the Fe–Pu pairs at 7.00 Å", "energy_meV_per_magnetic_atom": -75}, {"order": "parallel spins", "energy_meV_per_magnetic_atom": 0}, {"order": "spins opposed in all of the Fe–Fe pairs at 2.67 Å, all of the Fe–Pu pairs at 3.47 Å, all of the Pu–Pu pairs at 4.03 Å and all of the Fe–Pu pairs at 7.00 Å", "energy_meV_per_magnetic_atom": 3.1}]}, "structure": {"cell": {"a": 8.825, "b": 3.96, "c": 9.051, "beta": 105.32}, "sites": [["K", "2e", 0.1919, 0.25, 0.2222], ["Fe", "2e", 0.0715, 0.25, 0.5872], ["Pu", "2e", 0.6649, 0.25, 0.1606], ["S", "2e", 0.1164, 0.25, 0.847], ["S", "2e", 0.5518, 0.25, 0.8448], ["S", "2e", 0.8015, 0.25, 0.4798]], "relaxed_in": "r²SCAN+rVV10", "starting_structure": "a calculated one from the Alexandria database"}, "ground_state": {"method": "r²SCAN+rVV10", "program": "dft", "energy_above_hull_meV_per_atom": 42}, "notes_on_the_results": {"notes": ["By their coarse meshes of k-points, the list's energies can be several meV off.", "The magnetic order is undecided, since the lowest states are too close to rank with confidence. One of them has a net moment of 1.0 μB per formula unit, and the values are for another. Spins are parallel out to 2.64 Å, and opposed in all of the Fe–Pu pairs at 3.43 Å and in none of the Fe–Fe pairs at 3.96 Å.", "This is the lowest state found from 26 collinear starts. The list's distances and energies, per Fe or Pu atom, are from rougher runs with fewer k-points, on the structure relaxed from parallel spins. With the two compared states relaxed and with the full k-points, this state lies 90 meV per Fe or Pu atom below parallel spins. The order that is lowest in the list ends 0.2 meV per Fe or Pu atom above this one. The list leaves out further states, from −74 up."]}}